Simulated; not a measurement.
{"formula": "Mg2CuZn3", "space_group": "P6_3/mmc", "property": "plasma frequency and Fermi velocity", "method": {"name": "r²SCAN", "program": "The DFT code and BoltzTraP2 26.3.1", "known_error": "In our tests on 28 metals, its plasma frequencies missed the measured ones by 13% in the median and were mostly too high, most of all in the magnets Fe and FeSn, at 1.7 and 2.6 times the measured."}, "notes": ["BoltzTraP2 interpolated the bands from 222 irreducible k-points. The sums over the Fermi surface are at 300 K, without spin–orbit coupling. The plasma frequency is Drude's, unscreened. All electrons are taken to have one mean free path λ, which isn't calculated. Correlations that make electrons heavier are left out."], "values": {"plasma_frequency_eV": 6.23, "rms_fermi_velocity_1e5_m_per_s": 8.76, "resistivity_times_mean_free_path_1e-16_ohm_m2": 12.1, "lowest_plasma_frequency_eV": 5.74, "highest_plasma_frequency_eV": 7.09, "resistivity_times_mean_free_path_along_best_axis_1e-16_ohm_m2": 9.71, "resistivity_times_mean_free_path_along_worst_axis_1e-16_ohm_m2": 13.8}, "structure": {"cell": {"a": 5.068, "c": 8.311}, "sites": [["Mg", "4f", "1/3", "2/3", 0.059], ["Cu", "2a", 0, 0, 0], ["Zn", "6h", 0.8325, 0.665, 0.25]], "relaxed_in": "r²SCAN", "starting_structure": "a calculated one from the Alexandria database"}, "ground_state": {"method": "r²SCAN", "program": "dft", "energy_above_hull_meV_per_atom": 13, "magnetic_order": "none"}, "notes_on_the_results": {"notes": ["The plasma frequency is 5.74 eV in the ab plane and 7.09 along c, with a root mean square of 6.23. On their own k-mesh, these sums have 0.30 states per eV and atom at the Fermi level.", "The resistivity times λ is 13.8 × 10⁻¹⁶ Ω m² in the ab plane and 9.71 along c, with a harmonic mean of 12.1.", "The remaining notes are on the crystal's structure and ground state.", "The crystal lies 13 meV per atom above another structure of this formula, one from Alexandria in space group R-3m."]}, "run_times": {"this_property": ["r²SCAN single point with band energies (12 atoms, 320 k-points, bands at 48 k-points): 15 s on 4 vCPUs (AMD EPYC).", "r²SCAN single point with band energies, 4 runs (12 atoms, 320 k-points): from 9 s (bands at 105 k-points) to 17 s (bands at 320 k-points) on 16 vCPUs (AMD EPYC), summing to 50 s.", "BoltzTraP2, band interpolation and Boltzmann transport, 3 runs (12 atoms): from 15 s (6 bands, 48 irreducible k-points) to 18 s (5 bands, 222 irreducible k-points) on 4 vCPUs (AMD EPYC), summing to 50 s.", "Together these used 18 vCPU-minutes."]}}